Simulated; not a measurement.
{"conductor": "CoSi2 (fluorite)", "space_group": "Fm-3m (225)", "shape": "a free-standing (111) film with both faces ending in Si that, as cut, lies 0.77 Å above the next layer, of Co", "atoms_in_the_bare_cut's_repeat": "Co10Si20", "cover_on_the_upper_face": "H", "nominal_thickness_nm_at_r²SCAN's_lattice": 3.07, "series": ["The (111) films of CoSi2 (fluorite) with both faces ending in Si that, as cut, lies 0.77 Å above the next layer, of Co, with H on the upper face", "Covers on the 3.07 nm (111) film of CoSi2 (fluorite) with both faces ending in Si that, as cut, lies 0.77 Å above the next layer, of Co"], "about": "The ballistic conductance counts the channels that are open along the current, with the atoms at rest. It's the most that this perfect periodic structure could pass, with ideal contacts, and isn't a resistivity: a real line conducts far less once it's longer than a mean free path, and roughness can scatter its surface's states most.", "method": "Plane-wave PAW DFT in VASP, in r²SCAN, PBEsol and RPBE, at 450 eV, with the datasets H, Si and Co, about 13 Å of vacuum and no dipole correction. The structure is r²SCAN's, and in PBEsol and RPBE it's scaled evenly to that method's own bulk volume, without being relaxed again. The self-consistent run, which gives the work function, has a Gaussian smearing of 0.06 eV, and k-points that span 60 Å or more. In its fixed potential we took the bands and their slopes at 157 k-points in r²SCAN. Our own script then continued each level linearly across its cell of that mesh, found the chemical potential at 300 K, and averaged the number of open channels over the electrons' energies. The bulk's values are calculated likewise, along the same direction. The nominal thickness is that of a layer that holds the conductor's atoms at the bulk's mean volume for an atom. The adsorption energy is over the bare film and half of a molecule of H2, at 0 K and with no zero-point energy, so a negative one binds. 1 fΩ m² is 10⁻¹⁵ Ω m², and one quantum is 77.5 µS.", "structure_found_by": "It's a flat cut through the crystal. It keeps r²SCAN's bulk lattice along its plane, in the shortest repeat. PBEsol relaxed all its atoms, both as cut and from a shaken start with no symmetry. The shaken one ended no lower, to within 9 meV, so r²SCAN then relaxed the other. Longer repeats and other packings weren't searched, so it needn't be the lowest form, and a real film might reconstruct or break up. One H atom in each repeat was then set on the upper face at 6 places in turn, and the whole film was shaken and relaxed in PBEsol. Those ended up to 0.38 eV apart, and r²SCAN relaxed the lowest, in any symmetry that it nearly had and that cost it no energy. Other coverages, other orders and starts beneath the face weren't tried. The cover has one atom in each repeat of the bare film, or 8.2 per nm². It's perfectly ordered, so it changes the bands but scatters nothing. Its atoms lie 3.8 Å apart, in rows that are 3.3 Å apart and run at 60° to [10-1] and 30° to [1-21]. r²SCAN's relaxation has 0.1 eV of smearing, and k-points that span 40 Å or more. With those it also tried a start with parallel moments and one with mixed signs. No moment of 0.1 μB stayed that lowers the cell by 3 meV, so the final runs start with no spin.", "tests": "Our sums gave free electrons' exact conductance within 1% in one, two and three dimensions, but they can miscount at a node or a small gap, usually upwards, unless the mesh there is very fine. Several metals' bulk conductances are within about 1% of those that a second code, our DFT code, gave by another method, and CoSi's and CuAl2's within 3%. A finer mesh moved most tested bulks' by at most about 1%. In seven films, of Cu, Ru, Mo, NiAl, MoP, CoSi and NbAs, a cutoff of 600 eV, 5 Å more vacuum, denser k-points or a finer mesh for the bands moved r²SCAN's conductance by at most 1.1%, its excess energy by 0.4% and its work function by 0.03 eV (0.7%). ", "lab_check": "The conductance hasn't been checked against measurements. The work functions missed our check, on 24 clean faces of ten elements, in films of 1.5 nm or more, against Derry, Kern and Worth's recommended values (as arXiv:1902.07811 quotes them). On average r²SCAN's were 0.28 eV (5.9%) off, PBEsol's 0.20 eV (4.2%) and RPBE's 0.41 eV (8.7%), mostly too low, where our mark was 5%. Their changes between faces were 38 to 43% off, against a mark of 35%, though about 89% had the right sign.", "results": {"r²SCAN": {"ballistic_conductance_along": {"[10-1]": {"in_quanta_of_2e2_over_h_per_nm_of_width": 27.4, "per_area_of_the_cross_section_per_fOhm_m2": 0.693, "the_bulk's_per_fOhm_m2": 0.799, "over_the_bulk's": 0.868, "over_the_bare_film's": 0.916, "quanta_with_the_chemical_potential_shifted_by_eV": {"-0.2": 29.8, "-0.1": 28.5, "+0.1": 27.0, "+0.2": 25.1}, "conductivity_over_the_bulk's_if_all_states_had_one_lifetime": 0.726}, "[1-21]": {"in_quanta_of_2e2_over_h_per_nm_of_width": 27.3, "per_area_of_the_cross_section_per_fOhm_m2": 0.69, "the_bulk's_per_fOhm_m2": 0.812, "over_the_bulk's": 0.85, "over_the_bare_film's": 0.907, "quanta_with_the_chemical_potential_shifted_by_eV": {"-0.2": 29.5, "-0.1": 28.3, "+0.1": 27.1, "+0.2": 25.6}, "conductivity_over_the_bulk's_if_all_states_had_one_lifetime": 0.723}}, "density_of_states_at_the_chemical_potential_per_eV_and_atom_of_the_conductor": 0.346, "the_bulk's_density_of_states": 0.32, "mean_of_the_two_faces'_work_functions_eV": 4.72, "adsorption_energy_eV_per_atom": -0.39}, "PBEsol": {"lengths_scaled_by": 0.9999, "ballistic_conductance_along": {"[10-1]": {"in_quanta_of_2e2_over_h_per_nm_of_width": 27.8, "per_area_of_the_cross_section_per_fOhm_m2": 0.701, "the_bulk's_per_fOhm_m2": 0.804, "over_the_bulk's": 0.873, "over_the_bare_film's": 0.927, "quanta_with_the_chemical_potential_shifted_by_eV": {"-0.2": 30.0, "-0.1": 28.6, "+0.1": 27.0, "+0.2": 25.3}, "conductivity_over_the_bulk's_if_all_states_had_one_lifetime": 0.715}, "[1-21]": {"in_quanta_of_2e2_over_h_per_nm_of_width": 27.9, "per_area_of_the_cross_section_per_fOhm_m2": 0.704, "the_bulk's_per_fOhm_m2": 0.819, "over_the_bulk's": 0.86, "over_the_bare_film's": 0.924, "quanta_with_the_chemical_potential_shifted_by_eV": {"-0.2": 29.9, "-0.1": 28.6, "+0.1": 27.2, "+0.2": 25.9}, "conductivity_over_the_bulk's_if_all_states_had_one_lifetime": 0.706}}, "density_of_states_at_the_chemical_potential_per_eV_and_atom_of_the_conductor": 0.373, "the_bulk's_density_of_states": 0.337, "mean_of_the_two_faces'_work_functions_eV": 4.68, "adsorption_energy_eV_per_atom": -0.45}, "RPBE": {"lengths_scaled_by": 1.0134, "ballistic_conductance_along": {"[10-1]": {"in_quanta_of_2e2_over_h_per_nm_of_width": 27.2, "per_area_of_the_cross_section_per_fOhm_m2": 0.678, "the_bulk's_per_fOhm_m2": 0.783, "over_the_bulk's": 0.866, "over_the_bare_film's": 0.925, "quanta_with_the_chemical_potential_shifted_by_eV": {"-0.2": 29.7, "-0.1": 28.3, "+0.1": 26.6, "+0.2": 24.8}, "conductivity_over_the_bulk's_if_all_states_had_one_lifetime": 0.716}, "[1-21]": {"in_quanta_of_2e2_over_h_per_nm_of_width": 27.3, "per_area_of_the_cross_section_per_fOhm_m2": 0.681, "the_bulk's_per_fOhm_m2": 0.798, "over_the_bulk's": 0.853, "over_the_bare_film's": 0.922, "quanta_with_the_chemical_potential_shifted_by_eV": {"-0.2": 29.6, "-0.1": 28.2, "+0.1": 26.8, "+0.2": 25.5}, "conductivity_over_the_bulk's_if_all_states_had_one_lifetime": 0.709}}, "density_of_states_at_the_chemical_potential_per_eV_and_atom_of_the_conductor": 0.387, "the_bulk's_density_of_states": 0.354, "mean_of_the_two_faces'_work_functions_eV": 4.58, "adsorption_energy_eV_per_atom": -0.17}}, "agreement_on_the_conductance_per_area": {"[10-1]": {"range_across_methods_as_percent_of_their_mean": 3, "it_is": "below the bulk's in every method"}, "[1-21]": {"range_across_methods_as_percent_of_their_mean": 3, "it_is": "below the bulk's in every method"}}, "inside_the_film": {"about": "In r²SCAN. The shares of the conductance along [10-1] weigh each state by its projections on the atoms' spheres, which favour d orbitals.", "layers": 30, "spacings_of_the_top_layers_in_the_bulk_and_here_A": [[0.767, 0.458], [0.767, 0.902], [1.534, 1.502]], "the_cover": {"atoms_per_nm2": 8.2, "height_over_the_conductor's_highest_atom_A": 0.95, "bonds_within_1.25_times_its_shortest_A": {"Co": [1.59], "Si": [1.71]}, "percent_of_the_conductance": 0.1}, "percent_of_the_conductance_by_layer_from_the_top": [["Si", 0.8], ["Co", 4.2], ["Si", 0.6], ["Si", 0.7], ["Co", 5.9], ["Si", 1.0], ["Si", 0.9], ["Co", 7.5], ["Si", 1.1], ["Si", 1.1], ["Co", 8.2], ["Si", 1.1], ["Si", 1.1], ["Co", 8.0], ["Si", 1.1], ["Si", 1.1], ["Co", 7.7], ["Si", 1.0], ["Si", 1.1], ["Co", 8.2], ["Si", 1.1], ["Si", 1.0], ["Co", 8.5], ["Si", 1.2], ["Si", 1.3], ["Co", 8.7], ["Si", 1.2], ["Si", 1.5], ["Co", 10.9], ["Si", 2.0]], "surface_states": {"about": "States with over three quarters of their weight within 5 Å of the outermost atoms. We haven't tested which of them are topological.", "percent_of_the_conductance": 4, "percent_of_the_atoms_that_lie_there": 39}}, "structure_in_r²SCAN": {"repeat_A": [[3.757, 0.0, 0.0], [1.8785, 3.2536, 0.0]], "currents'_directions": {"[10-1]": [1.0, 0.0, 0.0], "[1-21]": [0.0, -1.0, 0.0]}, "atoms_A": [["Si", 3.753, 2.174, 7.589], ["Co", 1.875, 1.089, 8.241], ["Si", -0.004, 0.005, 9.01], ["Si", 1.875, 1.091, 10.529], ["Co", -0.004, 0.007, 11.31], ["Si", 3.753, 2.176, 12.063], ["Si", -0.004, 0.01, 13.612], ["Co", 3.753, 2.18, 14.365], ["Si", 1.875, 1.096, 15.123], ["Si", 3.753, 2.183, 16.664], ["Co", 1.875, 1.099, 17.423], ["Si", -0.004, 0.016, 18.191], ["Si", 1.875, 1.104, 19.725], ["Co", -0.004, 0.019, 20.489], ["Si", 3.753, 2.188, 21.248], ["Si", -0.004, 0.024, 22.788], ["Co", 3.753, 2.194, 23.55], ["Si", 1.875, 1.11, 24.315], ["Si", 3.753, 2.199, 25.85], ["Co", 1.875, 1.115, 26.616], ["Si", -0.004, 0.031, 27.374], ["Si", 1.875, 1.12, 28.919], ["Co", -0.004, 0.037, 29.674], ["Si", 3.753, 2.207, 30.454], ["Si", -0.004, 0.037, 31.965], ["Co", 3.753, 2.206, 32.766], ["Si", 1.875, 1.123, 33.515], ["Si", 3.753, 2.221, 35.016], ["Co", 1.875, 1.099, 35.919], ["Si", -0.004, 0.008, 36.377], ["H", 1.875, 1.833, 37.325]]}, "run_times": ["r²SCAN relaxation of a bulk crystal, in VASP, 2 runs (3 atoms): 20 to 49 s each on 16 vCPUs (AMD EPYC).", "r²SCAN bands of a bulk crystal, in VASP (3 atoms): 301 s on 32 vCPUs (AMD EPYC).", "PBEsol relaxation of a bulk crystal, in VASP, 2 runs (3 atoms): 12 to 26 s each on 16 vCPUs (AMD EPYC).", "PBEsol bands of a bulk crystal, in VASP (3 atoms): 138 s on 32 vCPUs (AMD EPYC).", "RPBE relaxation of a bulk crystal, in VASP, 2 runs (3 atoms): 9 to 20 s each on 16 vCPUs (AMD EPYC).", "RPBE bands of a bulk crystal, in VASP (3 atoms): 169 s on 32 vCPUs (AMD EPYC).", "PBEsol relaxation of a film, in VASP, 9 runs (30 to 31 atoms): 248 to 3,033 s each on 32 vCPUs (AMD EPYC, Intel Xeon).", "r²SCAN relaxation of a film, in VASP, 2 runs (30 to 31 atoms): 888 to 1,805 s each on 32 vCPUs (AMD EPYC, Intel Xeon).", "r²SCAN single point of a film, in VASP, 5 runs (30 to 31 atoms): 456 to 5,356 s each on 32 vCPUs (AMD EPYC, Intel Xeon).", "r²SCAN bands of a film, in VASP, 2 runs (30 to 31 atoms): 2,221 to 3,520 s each on 32 vCPUs (AMD EPYC, Intel Xeon).", "r²SCAN single point of a bulk crystal, in VASP (3 atoms): 129 s on 16 vCPUs (AMD EPYC).", "PBEsol bands of a film, in VASP, 2 runs (30 to 31 atoms): 618 to 1,853 s each on 32 vCPUs (AMD EPYC).", "PBEsol single point of a bulk crystal, in VASP (3 atoms): 29 s on 16 vCPUs (AMD EPYC).", "RPBE bands of a film, in VASP, 2 runs (30 to 31 atoms): 729 to 2,120 s each on 32 vCPUs (AMD EPYC).", "RPBE single point of a bulk crystal, in VASP (3 atoms): 45 s on 16 vCPUs (AMD EPYC).", "PBEsol relaxation of a film, in VASP, which ended unfinished (31 atoms): 3,599 s on 32 vCPUs (AMD EPYC).", "r²SCAN relaxation of a molecule, in VASP, 2 runs (2 atoms): 26 to 31 s each on 16 vCPUs (AMD EPYC).", "r²SCAN single point of a molecule, in VASP (2 atoms): 12 s on 16 vCPUs (AMD EPYC).", "PBEsol single point of a film, in VASP (30 atoms): 313 s on 32 vCPUs (Intel Xeon).", "PBEsol relaxation of a molecule, in VASP, 2 runs (2 atoms): 6 to 11 s each on 16 vCPUs (AMD EPYC, Intel Xeon).", "PBEsol single point of a molecule, in VASP (2 atoms): 7 s on 16 vCPUs (AMD EPYC).", "RPBE single point of a film, in VASP (30 atoms): 481 s on 32 vCPUs (Intel Xeon).", "RPBE relaxation of a molecule, in VASP, 2 runs (2 atoms): 6 to 25 s each on 16 vCPUs (AMD EPYC).", "RPBE single point of a molecule, in VASP (2 atoms): 8 s on 16 vCPUs (AMD EPYC)."]}